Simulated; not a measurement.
{"formula": "Pb4SnSe5", "space_group": "R-3m", "property": "refractive index and optical absorption", "method": {"name": "r²SCAN+rVV10 by independent particles, moved to HSE06's gap, without excitons, local fields, phonons or spin–orbit coupling", "program": "dft", "known_error": "In our test on PbTe, whose gap spin–orbit coupling nearly closes, this method falsely made it a solar cell of 28% efficiency."}, "notes": ["If p, d or f levels of Pb form a band edge, spin–orbit coupling mixes them, which can brighten a weak or forbidden transition, though not one that parity forbids.", "The onsets share the error of HSE06's gap. In our tests on 56 compounds of Tl, Pb or Bi, HSE06 without spin–orbit coupling missed the measured gap by 0.5 eV on average, and was usually too wide.", "Coordinates of k are in the reciprocal axes of the conventional cell.", "The remaining notes are on the crystal's structure and ground state.", "The ground state's two gaps alone don't show whether spin–orbit coupling has inverted the bands.", "Without spin–orbit coupling, the gap in r²SCAN+rVV10 of a compound of Pb, Bi or Po can be far wider than the real one, as it is in PbTe and Bi₂Te₃.", "With spin–orbit coupling a gap in r²SCAN+rVV10 is usually too narrow, unless the bands are inverted, so it needn't be nearer the real one than the gap without."], "caution": "Some of these results are doubtful; see the notes after them.", "structure": {"cell": {"a": 4.319, "c": 52.948}, "sites": [["Pb", "6c", 0, 0, 0.2004], ["Pb", "6c", 0, 0, 0.399], ["Sn", "3a", 0, 0, 0], ["Se", "3b", 0, 0, 0.5], ["Se", "6c", 0, 0, 0.0993], ["Se", "6c", 0, 0, 0.3016]], "relaxed_in": "r²SCAN+rVV10", "starting_structure": "a calculated one from the Materials Project"}, "values": {"refractive_index_at_long_wavelengths": 4.42, "electronic_permittivity": 19.5, "refractive_index_at_589_nm": 5.52, "refractive_index_at_589_nm_by_polarisation": {"across c": 5.53, "along c": 5.51}, "birefringence_at_long_wavelengths": 0.001, "birefringence_at_589_nm": 0.025, "abbe_number": null, "onset_of_direct_absorption_at_1_per_μm_eV": 0.64, "onset_above_band_gap_eV": 0.17, "onset_of_direct_absorption_at_10_per_μm_eV": 1.49, "direct_absorption_at_589_nm_per_μm": 33, "efficiency_of_an_ideal_solar_cell_0.5_μm_thick_by_direct_absorption_percent": 12.0}, "measured": ["Measured on Pb0.8Sn0.2Se (alloy, Fm-3m): electronic permittivity 24.3 (film, 300 K, infrared reflectance)."], "ground_state": {"method": "r²SCAN+rVV10", "program": "dft", "energy_above_hull_meV_per_atom": 10, "magnetic_order": "none"}, "notes_on_the_results": {"notes": ["Spin–orbit coupling takes much of HSE06's gap, so this spectrum, which lacks it, may be far from the real one.", "Every transition is moved up by 0.16 eV, which makes the least direct gap 0.47 eV, as in HSE06. That is also its band gap.", "The transition across r²SCAN+rVV10's least direct gap, at the zone-boundary point k = (0.5, 0, 0.5), is weak: its Kane energy 2|p|²/m is 0.87 eV, as a mean over polarisations (1.2 across c and 0.25 along c). The first transition at that point whose mean Kane energy is 1 eV or more lies 1.32 eV higher.", "The polarisations' onsets lie close together: their spread, from where one reaches 1 per μm to where all do, is 0.02 eV.", "Up to 7 eV, the mean ε₂, smoothed by 0.1 eV, has a peak of 38 at 2.9 eV.", "Light of 589 nm lies above the direct gap, so the index there is the real part of a complex one, which we haven't tested and which can change fast with the wavelength. The mean index rises by 0.2579 from 656 to 486 nm, for an Abbe number of 17.6, which doesn't count, since the crystal absorbs at or near those wavelengths.", "Sunlight (AM1.5G) offers 66.8 mA/cm² above the band gap of 0.47 eV, of which a film 500 nm thick on a mirror, with no reflection at its front, absorbs 61.5. With only the radiative loss of a perfect absorber with that gap, a film's efficiency would be 12.0%.", "Spin–orbit coupling, which is left out, leaves little or no band gap, and may move the onsets too. A solar cell's efficiency could be far from this one."]}, "run_times": {"this_property": ["HSE06 single point with band energies (10 atoms, 64 k-points, bands at 5 k-points): 31 s on 16 vCPUs (AMD EPYC).", "r²SCAN+rVV10 single point with independent-particle optics (10 atoms, 128 k-points, 126 bands, k·p interpolation between the k-points): 1.7 min on 4 vCPUs (Intel Xeon).", "r²SCAN+rVV10 single point with independent-particle optics (10 atoms, 128 k-points, 1 k-point for the optics, 14 empty bands): 54 s on 4 vCPUs (Intel Xeon).", "Together these used 19 vCPU-minutes."]}}